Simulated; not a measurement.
{"formula": "Ta", "space_group": "Im-3m", "property": "sound speeds, the Debye temperature, and rough estimates of the thermal conductivity", "method": {"name": "Christoffel's equation for sound, starting from the crystal as relaxed in optB88-vdW", "program": "VASP 6.6.1", "run_in": "optB88-vdW", "by_quantity": ["Debye temperature, longitudinal speed of sound, transverse speed of sound: optB88-vdW, from the elastic constants"], "in_general": "The elastic constants, from strained cells in the ground state's own method, give the speeds and the Debye temperature. Cahill's model gives the conductivity of a glass, and Slack's formula a rough one for the crystal, with no scattering calculated and the anharmonicity guessed from Poisson's ratio. In our test on 51 measured crystals, with r²SCAN's elastic constants, Slack's was typically off by a factor of 2.6, either way. The ground state's own program gives the stresses. Our own scripts fit the elastic constants to them, and apply the published formulas."}, "values": {"longitudinal_sound_speed_of_a_polycrystal_in_km/s": 4.08, "shear_sound_speed_of_a_polycrystal_in_km/s": 1.86, "Debye_mean_of_the_sound_speeds_in_km/s": 2.09, "highest_sound_speed_in_any_direction_in_km/s": 4.15, "lowest_sound_speed_in_any_direction_in_km/s": 1.69, "acoustic_impedance_of_a_polycrystal_in_MRayl": 67.6, "Debye_temperature_from_the_elastic_constants_in_K": 237, "least_lattice_thermal_conductivity_at_300_K_by_Cahill's_model_in_W/(m_K)": 0.59, "lattice_thermal_conductivity_at_300_K_by_Slack's_formula_in_W/(m_K)": null}, "structure": {"cell": {"a": 3.309}, "sites": [["Ta", "2a", 0, 0, 0]], "relaxed_in": "optB88-vdW", "starting_structure": "a measured one from the Crystallography Open Database"}, "notes_on_the_results": {"notes": ["Sound, from the elastic constants by VASP's optB88-vdW: in a polycrystal 4.08 km/s lengthwise and 1.86 in shear, from a bulk modulus of 199 GPa, a shear modulus of 57.1 GPa and a density of 16.59 g/cm³. Its acoustic impedance is 67.6 MRayl.", "The three waves' speeds in km/s are 3.98, 1.98 and 1.98 along a. Over all directions they range from 1.69 to 4.15.", "Debye temperature: 237 K, from a mean speed of 2.09 km/s, which is over the single crystal's directions and weights the slowest waves most.", "Cahill's model gives 0.59 W/(m K) at 300 K for the conductivity that its lattice would have as a glass, which is roughly the least that it could have.", "In optB88-vdW it is a metal, whose electrons carry and scatter heat, so Slack's estimate is left out."]}, "run_times": {"this_calculation": ["The learned potential PET-OMat, finite-difference Hessian to precondition DFT's relaxation, 2 runs (1 atom): 1 s each on 4 vCPUs (AMD EPYC).", "VASP, optB88-vdW relaxation in a fixed cell for the elastic constants, 2 runs (1 atom, 28×28×28 k-mesh, 1 step): 74 s to 1.8 min each on 16 vCPUs.", "Together these used 48 vCPU-minutes."]}}